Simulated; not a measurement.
{"formula": "C6H6NO6PZn", "space_group": "P2_1/m", "property": "refractive index and optical absorption", "method": {"name": "r²SCAN+rVV10 by independent particles, moved to HSE06's gap, without excitons, local fields, phonons or spin–orbit coupling", "program": "dft", "known_error": "In our tests on 54 crystals with direct gaps over 1.2 eV, it missed the refractive index measured below the gap by 3% on average, while Abbe numbers were about a quarter too high, and absorption near the edge was often only half the measured."}, "notes": ["Local fields would lower the index and the absorption most for light polarised perpendicular to its layers. In our tests on four layered semiconductors, that index less the one within the layers was 0.2 to 0.6 too high, so a large birefringence may be half the real one, and a small one many times too small or of the wrong sign.", "Coordinates of k are in the reciprocal axes of the conventional cell.", "The remaining notes are on the crystal's structure and ground state.", "The gap in r²SCAN+rVV10 is typically 20 to 30% too narrow, by our tests."], "structure": {"cell": {"a": 8.007, "b": 6.48, "c": 8.986, "beta": 114.75}, "sites": [["N", "2e", 0.0301, 0.25, 0.2396], ["H", "2e", 0.2091, 0.25, 0.6521], ["H", "2e", 0.4818, 0.25, 0.3302], ["H", "2e", 0.8073, 0.25, 0.7308], ["H", "2e", 0.9073, 0.25, 0.4002], ["H", "4f", 0.479, 0.6334, 0.8977], ["Zn", "2e", 0.7839, 0.25, 0.0281], ["C", "2e", 0.0386, 0.25, 0.3918], ["C", "2e", 0.1853, 0.25, 0.2167], ["C", "2e", 0.204, 0.25, 0.5296], ["C", "2e", 0.357, 0.25, 0.3495], ["C", "2e", 0.3661, 0.25, 0.5071], ["C", "2e", 0.5454, 0.25, 0.6537], ["P", "2e", 0.1629, 0.25, 0.0048], ["O", "2e", 0.5488, 0.25, 0.7916], ["O", "2e", 0.605, 0.25, 0.1455], ["O", "2e", 0.6911, 0.25, 0.6224], ["O", "2e", 0.9548, 0.25, 0.9022], ["O", "4f", 0.2613, 0.0588, 0.9853]], "relaxed_in": "r²SCAN+rVV10", "starting_structure": "a measured one from the Crystallography Open Database"}, "values": {"refractive_index_at_long_wavelengths": 1.7, "electronic_permittivity": 2.9, "refractive_index_at_589_nm": 1.73, "refractive_index_at_589_nm_by_polarisation": {"along b": 1.54, "at 13° from a": 1.8, "at 12° from c": 1.85}, "birefringence_at_long_wavelengths": 0.277, "birefringence_at_589_nm": 0.309, "abbe_number": 31, "onset_of_direct_absorption_at_1_per_μm_eV": 4.21, "onset_above_band_gap_eV": 0.16, "onset_of_direct_absorption_at_10_per_μm_eV": 4.82, "direct_absorption_at_589_nm_per_μm": 0, "efficiency_of_an_ideal_solar_cell_0.5_μm_thick_by_direct_absorption_percent": 0.0}, "ground_state": {"method": "r²SCAN+rVV10", "program": "dft", "energy_above_hull_meV_per_atom": 183, "magnetic_order": "none"}, "notes_on_the_results": {"notes": ["Every transition is moved up by 1.33 eV, which makes the least direct gap 4.21 eV, as in HSE06. The band gap in HSE06 is 4.05 eV, and without phonons nothing is absorbed between the two.", "The transition across r²SCAN+rVV10's least direct gap, at a point near k = (0.17, 0.47, −0.06), is weak: its Kane energy 2|p|²/m is 0.02 eV, as a mean over polarisations. Several states lie at each end, and the Kane energy is summed over those at one end. The first transition at that point whose mean Kane energy is 1 eV or more lies 1.98 eV higher.", "Some polarisation reaches 1 per μm at 4.21 eV, and at 4.79 eV all of them do, a spread of 0.57 eV. The first polarisation lies along b and the last along b, 0° apart. In between, the strongest absorption falls back to 1.2 per μm, at 4.53 eV.", "Up to 11 eV, the mean ε₂, smoothed, has 6 peaks, of which the lowest in energy and the most prominent are 1.9 at 5.0 eV, 4.4 at 6.2 eV, 2.3 at 6.7 eV and 2.1 at 7.4 eV.", "The onsets share the error of HSE06's gap. In our tests on crystals other than halides to which it gave 4 to 6 eV, HSE06 missed 14 measured band gaps by 0.4 eV on average, nearly always too narrow, and 28 edges of absorption by as much, either way."]}, "run_times": {"this_property": ["HSE06 single point with band energies (42 atoms, 24 k-points, bands at 6 k-points): 48 s on 16 vCPUs (AMD EPYC).", "r²SCAN+rVV10 single point with independent-particle optics, 2 runs (42 atoms, 48 k-points): 24 s (1 k-point for the optics, 60 empty bands) and 3.4 min (103 empty bands) on 16 vCPUs (AMD EPYC).", "Together these used 73 vCPU-minutes."]}}